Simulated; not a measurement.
{"formula": "Rb2BaNpTe4", "space_group": "P2/m", "property": "Mössbauer parameters", "of": {"nucleus": "237Np"}, "method": {"name": "r²SCAN+rVV10", "program": "dft", "known_error": "In our tests its isomer shifts missed 6 measured ones by 6 mm/s on average, of a range of 92."}, "notes": ["The parameters are for atoms at rest. They are calculated with harder PAW data than usual. Velocities are for the γ ray of 59.54 keV. The coupling is eQVzz, for the ground level's tabulated quadrupole moment Q of +3886 mb (Stone, IAEA, INDC(NDS)-0833, 2021).", "The isomer shift is against NpAl₂, from the density at the nucleus by a straight line that is fitted to the measured shifts of 6 sites. So few sites, of which only one is in a metal, make the known error itself unsure. The one of Np(VI) was missed by 16 mm/s when it was left out of the fit. We haven't compared this nucleus's calculated couplings with measured ones.", "Spin–orbit coupling is left out, which can move the gradients at and beside Np and Te. In our tests it moved some heavy elements' by next to nothing, and Bi's in Bi₂Se₃ by over half.", "The gradients are those of the magnetic state, whose order, uneven filling of the orbitals or slight distortion can give a site a gradient or an asymmetry that the structure's symmetry forbids.", "The remaining notes are on the crystal's structure and ground state.", "A partly filled 5f shell has several states in r²SCAN, and a calculation can end in one that is up to 0.1 eV per atom above the lowest, with another gap and another ranking of the magnetic orders.", "The ground state's moments on neptunium are the spins alone, without the orbital moments that spin–orbit coupling brings. The real moments on neptunium, and their order, may be quite different, or they may vanish.", "r²SCAN+rVV10 can choose the wrong magnetic order, or give one to a crystal that really has none."], "caution": "The crystal's structure or ground state is in some doubt; see the notes after the results.", "values": {"sites": {"Np": {"isomer_shift_mm_per_s": 6, "quadrupole_coupling_mm_per_s": null}}}, "structure": {"cell": {"a": 8.455, "b": 4.709, "c": 8.731, "beta": 107.49}, "sites": [["Rb", "1a", 0, 0, 0], ["Rb", "1e", 0.5, 0.5, 0], ["Ba", "1f", 0, 0.5, 0.5], ["Np", "1g", 0.5, 0, 0.5], ["Te", "2m", 0.2718, 0, 0.7113], ["Te", "2n", 0.2905, 0.5, 0.2981]], "relaxed_in": "r²SCAN+rVV10", "starting_structure": "a calculated one from the Alexandria database"}, "ground_state": {"method": "r²SCAN+rVV10", "program": "dft", "energy_above_hull_meV_per_atom": 67, "magnetic_order": "antiferromagnetic"}, "notes_on_the_results": {"notes": ["At Np the calculation gives a quadrupole coupling eQVzz of −27.13 mm/s, from Vzz = −13.9 at 24° to its shortest bond (to Te) and η = 0.16, with Vzz in 10²¹ V/m².", "No quadrupole coupling is given as a value, since the f shell may be partly filled, and this calculation can't be relied on for which of its orbitals are filled.", "No hyperfine field is given, since at Np it usually comes mostly from the 5f electrons' orbital moment, which needs spin–orbit coupling.", "The remaining notes are on the crystal's structure and ground state.", "In r²SCAN+rVV10, a gap as narrow as this crystal's is often half the real one, or less."]}, "run_times": {"this_property": ["r²SCAN+rVV10 single point with electric field gradients (16 atoms, 70 k-points, spin-polarised, 800 eV cutoff): 11 min on 16 vCPUs (Intel Xeon)."]}}